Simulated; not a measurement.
{"formula": "AgNO3", "space_group": "R-3c", "property": "spin–orbit splittings at the band edges", "method": {"name": "r²SCAN with spin–orbit coupling", "program": "dft", "known_error": "In our tests on 11 semiconductors with no atom heavier than tellurium, r²SCAN's split-off energies were typically 5% under the measured ones (in Carrier and Wei, arXiv:cond-mat/0403409), while its gaps are usually too narrow, and its spin splittings have had only one test against measurement (Sakano et al., arXiv:1205.3005)."}, "notes": ["The bands, and so the gap, were made self-consistent with spin–orbit coupling, with no atom moved.", "The crystal has an inversion, which with time reversal keeps every level twofold, so no band's spins are split.", "Coordinates of k are in the reciprocal axes of the conventional cell.", "The remaining notes are on the crystal's structure and ground state.", "r²SCAN puts Cu's and Ag's filled d levels too high, so such a compound's gap is typically 0.8 to 1.5 eV too narrow, and can close."], "values": {"r²SCAN_gap_without_the_coupling_eV": 2.06, "r²SCAN_gap_with_the_coupling_eV": 2.04, "valence_top_at": "zone-boundary point k = (0, 0.5, 1)", "conduction_bottom_at": "Γ", "valence_spin_splitting_meV": 0, "valence_spin_splitting_coefficient_α_eV_Å": 0, "conduction_spin_splitting_meV": 0, "conduction_spin_splitting_coefficient_α_eV_Å": 0}, "structure": {"cell": {"a": 5.154, "c": 17.066}, "sites": [["Ag", "6b", 0, 0, 0], ["N", "6a", 0, 0, 0.25], ["O", "18e", 0.2438, 0, 0.25]], "relaxed_in": "r²SCAN", "starting_structure": "a calculated one from the Alexandria database"}, "ground_state": {"method": "r²SCAN", "program": "dft", "energy_above_hull_meV_per_atom": 8, "magnetic_order": "none"}, "notes_on_the_results": {"notes": ["Without the coupling, neither edge is a threefold level that lies clear of the other bands, so no split-off energy is given.", "The remaining notes are on the crystal's structure and ground state.", "The crystal lies 8 meV per atom above another structure of this formula, one from the Materials Project in space group Pbca."]}, "run_times": {"this_property": ["r²SCAN+SOC single point with band energies (10 atoms, 108 k-points, with a search for the band edges over many further k-points): 6 s on 16 vCPUs (Intel Xeon)."]}}